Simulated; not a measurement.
{"formula": "K3YAc2S6", "space_group": "C2/m", "property": "refractive index and optical absorption", "method": {"name": "r²SCAN+rVV10 by independent particles, moved to HSE06's gap, without excitons, local fields, phonons or spin–orbit coupling", "program": "dft", "known_error": "In our tests on 54 crystals with direct gaps over 1.2 eV, it missed the refractive index measured below the gap by 3% on average, while Abbe numbers were about a quarter too high, and absorption near the edge was often only half the measured."}, "notes": ["The onsets share the error of HSE06's gap. In our tests on 150 semiconductors to which it gave 1 to 4 eV, HSE06 missed the measured gap by 0.3 eV on average, and was up to about 1 eV too narrow in ionic ones.", "Coordinates of k are in the reciprocal axes of the conventional cell.", "The remaining notes are on the crystal's structure and ground state.", "The gap in r²SCAN+rVV10 is typically 20 to 30% too narrow, by our tests."], "structure": {"cell": {"a": 7.422, "b": 12.858, "c": 7.697, "beta": 108.8}, "sites": [["K", "2a", 0, 0, 0], ["K", "4g", 0, 0.333, 0], ["Y", "2d", 0, 0.5, 0.5], ["Ac", "4h", 0, 0.1666, 0.5], ["S", "4i", 0.2572, 0, 0.7121], ["S", "8j", 0.2281, 0.343, 0.7132]], "relaxed_in": "r²SCAN+rVV10", "starting_structure": "a calculated one from the Alexandria database"}, "values": {"refractive_index_at_long_wavelengths": 2.09, "electronic_permittivity": 4.38, "refractive_index_at_589_nm": 2.18, "refractive_index_at_589_nm_by_polarisation": {"perpendicular to the ab plane": 2.1, "along b": 2.22, "along a": 2.22}, "birefringence_at_long_wavelengths": 0.095, "birefringence_at_589_nm": 0.115, "abbe_number": 17, "onset_of_direct_absorption_at_1_per_μm_eV": 3.83, "onset_above_band_gap_eV": 0.21, "onset_of_direct_absorption_at_10_per_μm_eV": 4.02, "direct_absorption_at_589_nm_per_μm": 0, "efficiency_of_an_ideal_solar_cell_0.5_μm_thick_by_direct_absorption_percent": 0.2}, "ground_state": {"method": "r²SCAN+rVV10", "program": "dft", "energy_above_hull_meV_per_atom": 16, "magnetic_order": "none"}, "notes_on_the_results": {"notes": ["Every transition is moved up by 0.61 eV, which makes the least direct gap 3.76 eV, as in HSE06. The band gap in HSE06 is 3.62 eV, and without phonons nothing is absorbed between the two.", "The transition across r²SCAN+rVV10's least direct gap, at the zone-boundary point k = (0.5, 0.5, −0.5), is forbidden or nearly so: its Kane energy 2|p|²/m is under 0.01 eV. The first transition at that point whose mean Kane energy is 1 eV or more lies 0.08 eV higher.", "The polarisations' onsets lie close together: their spread, from where one reaches 1 per μm to where all do, is 0.07 eV.", "Up to 11 eV, the mean ε₂, smoothed by 0.1 eV, has peaks of 4.1 at 4.9 eV and 6.5 at 7.8 eV.", "Spin–orbit coupling, which is left out, narrows the band gap by 0.08 eV, but hardly changes the least direct one."]}, "run_times": {"this_property": ["HSE06 single point with band energies (12 atoms, 3×3×3 k-mesh, bands at 6 k-points): 26 s on 16 vCPUs (Intel Xeon).", "r²SCAN+rVV10 single point with independent-particle optics, 2 runs (12 atoms, 60 k-points): 32 s (1 k-point for the optics, 56 empty bands) and 12 min (91 empty bands, k·p interpolation between the k-points) on 4 vCPUs (AMD EPYC).", "Together these used 57 vCPU-minutes."]}}